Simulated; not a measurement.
{"material": "amorphous Ge₂₈Se₃₇S₃₅", "family": "infrared chalcogenide glasses", "design": {"base": "Se", "second": "Ge", "second_percent": 28, "third": "S", "third_percent": 35, "fourth": null, "fourth_percent": 0}, "nominal_atomic_percent": {"Ge": 28.0, "S": 35.0, "Se": 37.0}, "method": "One cell of this glass, which learned potentials quenched from the melt and DFT then relaxed. One cell's values scatter about the glass's. The melts were cooled under a load, which was chosen to bring six trial glasses near their measured densities. So fast a quench leaves more disorder than a real glass has, and the composition may really crystallise or unmix. VASP then calculated the cells in r²SCAN+rVV10 at one k-point, without spin. A cell counts as relaxed if no force is over 0.15 eV/Å. A learned potential proposes how the ions follow a strain or a field, and directions in which it slides are pinned. That can leave one cell's modulus a fifth too high. The moduli are Voigt's averages, an upper bound. Neighbours are counted within 0.4 Å of the sum of their covalent radii but not across four-membered rings, and their means are over the atoms. The mean bond length averages each kind of bond's median. The formation energy is from the elements' crystals and molecules, whose runs had their own cutoff and k-meshes, with no correction. The electrons' responses are plain r²SCAN's. The spectrum is of independent electrons on a finer mesh, with the empty bands raised by HSE06's shift. Tauc's line is fitted where α is 100,000 to 400,000 per cm. The index is at 1550 nm, from that spectrum alone. The index leaves out the defects' absorption, below the Tauc gap or under 0.25 eV in r²SCAN. A nearly gapless cell's index can be a fifth from the others'.", "check_against_measurements": {"summary": "Against measurements on chalcogenide films and glasses, this method's mean error, and its root-mean-square error in a change, were: density 3% low and 4% (32 cases, and 1 with no value); Young's modulus 14% low and 20% (32 cases); index 7% high and 11% (18 cases); dielectric constant κ 4% high and 24% (8 cases, and 2 with no value); Tauc gap 22% low and 29% (27 cases). Over amorphous materials of all sorts, they were 1% high and 2% for 50 bond lengths, and 1% high and 13% for 53 coordination numbers. Between like materials the Tauc gap did no better than predicting no change. There were too few cases to judge dielectric constant κ. No formation energy or thermal conductivity was compared.", "properties": {"density": {"bar": "met", "least_change_taken_as_resolved": "10%"}, "Young's modulus": {"bar": "missed, with an error in a change of 20%, against a bar of 13% and 44% for predicting no change", "least_change_taken_as_resolved": "22%"}, "refractive index": {"bar": "missed, with an error in a change of 11%, against a bar of 3.5% and 22% for predicting no change", "least_change_taken_as_resolved": "13%"}, "mean bond length": {"bar": "missed, with an error in a change of 2.7% among films, against a bar of 2% and 22% for predicting no change", "least_change_taken_as_resolved": "4%"}, "mean coordination number": {"bar": "missed, with an error in a change of 13% (15% among films), against a bar of 10% and 69% for predicting no change", "least_change_taken_as_resolved": "17%"}}, "failed": {"Tauc gap, between like materials": "an error in a change of 29%, against a bar of 9% and 24% for predicting no change"}}, "atoms_in_the_cell": {"Ge": 28, "S": 35, "Se": 37}, "density_g_per_cm3": 3.283, "youngs_modulus_gpa": 12.181, "mean_coordination": 2.56, "mean_bond_length_angstrom": 2.296, "formation_energy_ev_per_atom": -0.199, "bulk_modulus_gpa": 10.935, "shear_modulus_gpa": 4.634, "failures": [], "structure_from_the_learned_potential": {"cubic_cell_side_angstrom": 14.467, "positions_angstrom": {"Ge": [[0.26, 13.437, 6.55], [11.152, 5.332, 4.0], [6.481, 3.976, 7.083], [2.498, 9.038, 2.85], [11.067, 9.444, 12.815], [8.315, 11.497, 11.563], [14.068, 2.398, 6.487], [5.071, 0.025, 12.952], [11.43, 8.306, 9.604], [10.289, 6.893, 0.773], [12.784, 12.948, 4.371], [3.972, 6.563, 3.233], [12.439, 9.141, 7.022], [6.734, 2.514, 12.976], [9.577, 7.156, 6.699], [4.831, 11.942, 6.665], [1.493, 13.92, 12.699], [14.369, 10.871, 12.887], [9.348, 4.673, 13.521], [6.569, 11.811, 9.147], [13.629, 9.576, 3.731], [13.79, 1.346, 12.491], [1.565, 8.593, 12.111], [7.328, 12.039, 4.067], [6.025, 9.24, 2.212], [12.115, 2.02, 4.197], [3.516, 4.107, 7.326], [7.266, 12.096, 0.405]], "S": [[8.394, 6.607, 14.103], [5.966, 7.005, 2.306], [7.267, 4.9, 5.176], [5.184, 12.848, 14.456], [13.198, 7.714, 2.559], [14.34, 14.076, 11.179], [3.685, 8.651, 12.862], [11.835, 10.373, 8.803], [5.061, 13.298, 8.433], [1.109, 1.376, 13.813], [6.126, 11.153, 11.237], [12.077, 7.822, 11.672], [6.855, 0.637, 11.769], [7.234, 9.822, 4.025], [10.459, 1.849, 12.156], [9.738, 6.694, 2.94], [2.325, 4.629, 5.477], [9.075, 9.419, 11.816], [8.115, 13.045, 2.239], [0.233, 8.892, 13.873], [11.054, 8.974, 0.523], [2.734, 11.117, 6.406], [14.274, 9.581, 5.856], [10.698, 3.325, 3.119], [1.209, 6.691, 10.972], [0.836, 0.873, 7.524], [4.887, 2.433, 6.788], [0.882, 10.512, 2.704], [1.571, 12.073, 7.787], [11.883, 1.967, 6.427], [1.134, 12.271, 14.138], [12.538, 12.91, 6.593], [8.886, 4.405, 11.332], [6.847, 4.302, 11.591], [0.511, 13.385, 4.346]], "Se": [[6.299, 10.222, 7.415], [1.605, 5.326, 12.606], [11.908, 11.096, 3.21], [1.892, 3.663, 8.999], [11.541, 5.116, 14.267], [8.403, 2.8, 0.155], [7.643, 0.748, 7.348], [12.102, 11.573, 12.782], [4.671, 2.121, 14.041], [7.367, 6.999, 5.762], [11.795, 0.835, 13.665], [4.041, 5.184, 12.558], [14.376, 2.714, 4.155], [11.645, 1.986, 10.315], [0.042, 4.368, 7.757], [5.294, 13.073, 4.637], [8.802, 12.53, 9.496], [11.542, 0.033, 3.092], [4.537, 7.178, 11.492], [2.232, 7.003, 1.695], [4.069, 10.472, 1.85], [9.233, 7.551, 9.012], [13.441, 3.278, 11.19], [10.662, 5.1, 6.305], [5.145, 5.613, 8.161], [8.271, 2.802, 8.197], [13.489, 5.919, 3.765], [13.004, 7.209, 8.246], [7.289, 9.728, 0.276], [10.591, 8.97, 5.56], [9.053, 12.557, 5.658], [3.428, 13.885, 11.381], [3.366, 8.166, 4.89], [0.899, 10.431, 10.788], [3.876, 4.298, 3.939], [8.966, 12.812, 13.409], [8.92, 0.398, 5.347]]}}, "structure_relaxed_by_dft": {"cubic_cell_side_angstrom": 14.54, "positions_angstrom": {"Ge": [[0.256, 13.515, 6.601], [11.253, 5.357, 4.024], [6.502, 3.964, 7.121], [2.524, 9.117, 2.888], [11.106, 9.496, 12.875], [8.348, 11.6, 11.607], [14.158, 2.418, 6.563], [5.11, 0.015, 13.001], [11.489, 8.344, 9.656], [10.363, 6.925, 0.785], [12.856, 13.031, 4.409], [4.017, 6.651, 3.308], [12.497, 9.177, 7.057], [6.755, 2.524, 13.046], [9.67, 7.164, 6.731], [4.868, 12.068, 6.684], [1.485, 13.961, 12.776], [14.442, 10.881, 12.963], [9.393, 4.701, 13.603], [6.597, 11.936, 9.179], [13.682, 9.628, 3.753], [13.861, 1.334, 12.551], [1.545, 8.572, 12.172], [7.394, 12.133, 4.076], [6.064, 9.319, 2.236], [12.204, 2.037, 4.255], [3.526, 4.157, 7.372], [7.29, 12.152, 0.404]], "S": [[8.444, 6.636, 14.214], [6.016, 7.085, 2.353], [7.369, 4.883, 5.222], [5.209, 12.758, 14.328], [13.28, 7.755, 2.581], [14.387, 14.096, 11.266], [3.676, 8.598, 12.89], [11.874, 10.417, 8.844], [5.028, 13.386, 8.491], [1.084, 1.327, 13.918], [6.165, 11.217, 11.251], [12.104, 7.858, 11.739], [6.876, 0.656, 11.8], [7.286, 9.91, 4.046], [10.53, 1.922, 12.225], [9.821, 6.713, 2.968], [2.333, 4.693, 5.516], [9.122, 9.513, 11.843], [8.022, 13.227, 2.219], [0.236, 8.903, 13.963], [11.125, 9.011, 0.515], [2.761, 11.257, 6.369], [14.336, 9.612, 5.879], [10.778, 3.337, 3.171], [1.089, 6.68, 11.035], [0.873, 0.876, 7.573], [4.861, 2.444, 6.823], [0.887, 10.576, 2.749], [1.58, 12.107, 7.795], [11.978, 1.924, 6.49], [1.134, 12.293, 14.21], [12.609, 12.961, 6.639], [8.899, 4.402, 11.418], [6.864, 4.356, 11.7], [0.516, 13.471, 4.397]], "Se": [[6.381, 10.374, 7.403], [1.526, 5.303, 12.646], [11.987, 11.183, 3.228], [1.921, 3.703, 9.061], [11.598, 5.129, 14.366], [8.439, 2.81, 0.15], [7.599, 0.756, 7.27], [12.183, 11.611, 12.87], [4.732, 2.062, 14.182], [7.448, 6.976, 5.818], [11.829, 0.802, 13.68], [3.975, 5.107, 12.523], [14.454, 2.778, 4.222], [11.674, 1.982, 10.354], [0.051, 4.39, 7.831], [5.391, 13.229, 4.688], [8.819, 12.7, 9.563], [11.66, 0.052, 3.111], [4.458, 7.115, 11.474], [2.281, 7.071, 1.74], [4.103, 10.548, 1.879], [9.311, 7.547, 9.044], [13.525, 3.232, 11.18], [10.763, 5.118, 6.343], [5.176, 5.676, 8.149], [8.241, 2.74, 8.274], [13.587, 5.947, 3.773], [13.09, 7.259, 8.299], [7.353, 9.786, 0.308], [10.658, 8.99, 5.57], [9.175, 12.651, 5.608], [3.42, 14.002, 11.447], [3.408, 8.275, 4.943], [0.895, 10.447, 10.858], [3.944, 4.392, 4.032], [9.007, 12.869, 13.493], [8.999, 0.413, 5.329]]}}, "run_times": ["melt and quench on a learned NEP in LAMMPS, and an anneal on PET-MAD-S 1.6, 6 runs (100 atoms): 1,308 to 1,628 s each on 4 vCPUs (AMD EPYC).", "r²SCAN+rVV10 relaxation in VASP, 6 runs (100 atoms): 267 to 1,390 s each on 16 vCPUs (AMD EPYC).", "r²SCAN response to a field in VASP, 4 runs (100 atoms): 1,048 to 2,773 s each on 16 vCPUs (AMD EPYC, Intel Xeon).", "r²SCAN+rVV10 force constants in VASP, 4 runs (100 atoms): 633 to 1,291 s each on 16 vCPUs (AMD EPYC).", "r²SCAN+rVV10 elastic constants in VASP, 6 runs (100 atoms): 1,061 to 2,348 s each on 16 vCPUs (AMD EPYC, Intel Xeon).", "HSE06 levels in VASP, 4 runs (100 atoms): 160 to 368 s each on 16 vCPUs (AMD EPYC, Intel Xeon).", "r²SCAN optical spectrum in VASP, 4 runs (100 atoms): 595 to 982 s each on 16 vCPUs (AMD EPYC, Intel Xeon)."]}